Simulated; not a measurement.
{"formula": "SrScZn2", "space_group": "P4/mmm", "property": "optical response and colour of a metal", "method": {"name": "r²SCAN", "program": "dft", "known_error": "In our tests on 21 metals, its reflectance near 633 nm missed the measured one by 4 percentage points in the median, but by 19 to 28 in copper, TiN and AuAl₂, and in an earlier test by 38 in VN."}, "notes": ["The spectrum is that of independent particles, without local fields or spin–orbit coupling. The free electrons' damping isn't calculated, but taken as 0.1 eV. The transitions between bands are smeared by 0.1 eV, and their lifetimes, which would smooth peaks and dips, are left out.", "A reflectance is a flat surface's at normal incidence, and the colour is that of its mirror reflection in daylight. They and ε are means over polarisations. The film is free-standing and has that mean ε, and the sunlight is AM1.5G. The sphere is far smaller than the wavelength, and a value for a range is a mean over photon energy. The dip is the lowest clear local minimum from 390 to 750 nm, and its place is only rough.", "The lowest plasmon is taken as the first energy at which ε₁ rises through zero with an ε₂ under 2, or under 5 if that zero is sharp. The strongest peak of energy loss can lie far higher. Over 8 eV ε₁ often grazes zero, so the plasmon can be many eV wide, and another zero could have counted. Its energy hasn't been tested against measurement."], "structure": {"cell": {"a": 3.567, "c": 7.249}, "sites": [["Sr", "1a", 0, 0, 0], ["Sc", "1b", 0, 0, 0.5], ["Zn", "2h", 0.5, 0.5, 0.3086]], "relaxed_in": "r²SCAN", "starting_structure": "a calculated one from the Alexandria database"}, "values": {"unscreened_plasma_energy_of_free_electrons_eV": 4.04, "least_unscreened_plasma_energy_over_polarisations_eV": 1.67, "polarisation_of_plasmon_and_onset": "across c", "lowest_plasmon_eV": 11.61, "interband_onset_eV": null, "reflectance_percent": {"450 nm": 54, "550 nm": 51, "633 nm": 53, "650 nm": 53}, "permittivity_at_633_nm": {"ε1": -2.5, "ε2": 15}, "dip_in_reflectance": {"wavelength_nm": 510, "reflectance_percent": 50}, "interband_ε2": {"0.5 eV": 26, "0.75 eV": 30, "1 eV": 31, "1.25 eV": 25, "1.5 eV": 18, "2 eV": 15, "3 eV": 7.5, "5 eV": 6.0}, "plasmonic_quality_−ε1/ε2_at_633_nm": 0.17, "colour_CIELAB": {"L*": 77, "a*": 2, "b*": -2, "C*": 3}, "sunlight_absorbed_by_an_opaque_piece_percent": 42, "daylight_through_a_10_nm_film_percent": 32, "width_of_hyperbolic_range_eV": 0.36, "absorption_of_a_small_sphere_in_water_um2_per_um3": {"400 to 700 nm": 23, "700 to 1350 nm": 7.2}, "mean_interband_ε2_from_800_to_2500_nm": 26}, "ground_state": {"method": "r²SCAN", "program": "dft", "energy_above_hull_meV_per_atom": 75, "magnetic_order": "none"}, "notes_on_the_results": {"notes": ["The free electrons' plasma energy is 4.04 eV (4.8 across c and 1.7 along c). The plasmon is given for light polarised across c, where the crystal conducts best. That polarisation's ε₁ first rises through zero at 4.31 eV, but with an ε₂ of 4.9 that is too damped to count as a plasmon. With such a loss a zero counts only if its width is under a fifth of its energy, and this one's width is 2.90 eV. The lowest zero that is sharp, or has little loss, is the plasmon at 11.61 eV.", "Up to 8 eV, the mean ε₂ of the transitions between bands has a local peak of 32 at 1.0 eV. For light polarised across c, the ε₂ of the transitions between bands is already over 1 at 0.3 eV, the lowest energy that is looked at, so no onset is given. A clear window, in which it stays under 1 just above the plasmon, is looked for only where the plasmon lies under 5 eV.", "At 633 nm, depending on the polarisation, it reflects 52% across c and 55% along c, a contrast of 3 points.", "The absorption of a small sphere of it in water has no strong, clear peak between 0.5 and 5 eV, but rises to 73 μm² per μm³ by 5 eV. The sphere's plasmon needs ε₁ near −3.5 and a small ε₂.", "From 0.34 eV to 0.70 eV the crystal is hyperbolic: ε₁ is negative for one polarisation and positive for another, and in both larger in size than ε₂. The loss matters least at 0.50 eV, where ε is −70 + 46i across c and 38 + 25i along c. Its lower end is set by the positive ε₁, and just beyond it ε is 26 + 26i along c. Its upper end is set by the positive ε₁, and just beyond it ε is 39 + 40i along c."]}, "run_times": {"this_property": ["r²SCAN single point with independent-particle optics (4 atoms, 648 k-points, 324-point k-mesh for the optics, 61 bands, k·p interpolation between the k-points): 32 s on 4 vCPUs (AMD EPYC)."]}}